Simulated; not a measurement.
{"formula": "TiRh6Al5", "space_group": "Cmmm", "property": "orbital make-up of the electronic states", "method": {"name": "r²SCAN, with Löwdin's projections of the states", "program": "our DFT code", "known_error": "In our tests on 61 crystals, our DFT code and VASP agreed within 0.05 eV on a centre and 1 point on a share nine times in ten, but another choice of orbitals often changes a share by 10 to 60% of itself, and typically moves a centre by 0.1 eV, or by 0.3 for an early metal's d and 0.7 for a metal's p."}, "notes": ["Our DFT code projects the states on free atoms' orbitals, made orthogonal by Löwdin's method, and our own script averages over energy, so counts and shares are approximate.", "A shell's centre is the mean energy of the middle 80% of its filled states, over all its element's atoms, and its marks are the means around their 10% and 90% points. Its count includes its share of the bonds, so a formally empty shell has one too.", "Energies are from the Fermi level, and states are counted down to −12 eV, or −17 for Ti 3d and Al 3p. A shell may have gaps between its marks, so its centre is a mean and needn't be a level. Weight in a distant band can pull a mark far out, and the centre too.", "Densities of states are of both spins, and are converged to about 5%, except beside narrow peaks and in dips. Those at the Fermi level are averaged over about 0.1 eV, so beside a steep edge they take in its tail.", "The rest of the states lies in shells that aren't named, such as most elements' outer s, or in no orbital, as between the atoms. Most metals' empty p shells aren't projected on, so their neighbours' counts and shares take in part of that weight."], "values": {"filled_shells": {"Ti 3d": {"electrons_per_atom": 2.7, "centre_eV": -3.46, "lower_mark_eV": -5.9, "upper_mark_eV": -0.8}, "Rh 4d": {"electrons_per_atom": 8.5, "centre_eV": -3.67, "lower_mark_eV": -5.8, "upper_mark_eV": -2.0}, "Al 3p": {"electrons_per_atom": 2.1, "centre_eV": -4.73, "lower_mark_eV": -8.0, "upper_mark_eV": -1.8}}, "states_at_the_fermi_level_per_eV_per_atom": 0.4, "mean_states_per_eV_per_atom_in_ranges_from_the_fermi_level": {"−1.5 to 0 eV": 0.21, "−0.3 to 0 eV": 0.29, "0 to 0.3 eV": 0.6, "0 to 1.5 eV": 0.69}, "shares_at_the_fermi_level_percent": {"Rh 4d": 59, "Al 3p": 19, "Ti 3d": 15, "the rest": 7}, "states_at_the_fermi_level_per_eV_per_atom_of_its_element": {"Ti 3d": 0.74, "Rh 4d": 0.47, "Al 3p": 0.18}}, "structure": {"cell": {"a": 4.227, "b": 12.672, "c": 6.041}, "sites": [["Ti", "2a", 0, 0, 0], ["Rh", "4l", 0, 0.5, 0.252], ["Rh", "8n", 0, 0.1671, 0.2521], ["Al", "2d", 0, 0, 0.5], ["Al", "4i", 0, 0.3322, 0], ["Al", "4j", 0, 0.3341, 0.5]], "relaxed_in": "r²SCAN", "starting_structure": "a calculated one from the Alexandria database"}, "ground_state": {"method": "r²SCAN", "program": "our DFT code", "energy_above_hull_meV_per_atom": 10, "magnetic_order": "none"}, "notes_on_the_results": {"notes": ["Within 1.5 eV of the Fermi level the density of states, per eV and atom and averaged over about 0.1 eV, is highest (0.87) at +0.35 eV. Within 1.5 eV of the Fermi level it is lowest (0.13) at −0.65 eV."]}, "run_times": {"this_property": ["Our DFT code, r²SCAN single point with density of states (12 atoms, 486 k-points, 2,816-point k-mesh for the density of states): 33 s on 16 vCPUs (AMD EPYC)."]}}